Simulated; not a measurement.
{"formula": "RbBiSiS4", "space_group": "P2_1/c", "property": "relaxed structure and formation energy", "method": {"name": "r²SCAN+rVV10", "program": "dft", "known_error": "On compounds with a large volume per atom in our tests, it missed measured formation enthalpies by 0.06 eV per atom and volumes by 1.7% on average. Its competing phases and elements may have used one too. Put on one zero, their energies agreed within 0.13 meV per atom in nine of ten, but about one magnetic run in fifty ended in another state."}, "notes": ["A learned potential took the relaxation's first steps, and DFT finished it. No distortion of lower symmetry was looked for, except any that an order of spins or orbitals brings, so the crystal may be unstable against one.", "The values with spin–orbit coupling rest on a further run, with no atom moved. All the others leave it out. In our tests on four compounds of Pb, formation energies lay 0.12 eV per atom below measured enthalpies on average without the coupling, and 0.03 below with it.", "The hull is built from a list of measured and predicted phases of these elements, in the same method. Most of those were relaxed by a learned potential and then loosely by DFT, which in a few left the potential's cell as it was.", "Without spin–orbit coupling, which lowers free atoms of Tl, Pb, Bi and Po, the cohesive energy is too high.", "A label such as S1 counts that element's sites, in the structure's order.", "Our list of phases has no other structure of this formula, so none was compared.", "Without spin–orbit coupling, the gap in r²SCAN+rVV10 of a compound of Pb, Bi or Po can be far wider than the real one, as it is in PbTe and Bi₂Te₃.", "With spin–orbit coupling a gap in r²SCAN+rVV10 is usually too narrow, so it needn't be nearer the real one than the gap without."], "structure": {"cell": {"a": 6.47, "b": 6.731, "c": 17.745, "beta": 108.33}, "sites": [["Rb", "4e", 0.219, 0.2534, 0.4655], ["Bi", "4e", 0.2617, 0.2051, 0.2226], ["Si", "4e", 0.2971, 0.7304, 0.8412], ["S", "4e", 0.0944, 0.7555, 0.414], ["S", "4e", 0.0978, 0.685, 0.7205], ["S", "4e", 0.4775, 0.5065, 0.1351], ["S", "4e", 0.4914, 0.509, 0.3557]], "relaxed_in": "r²SCAN+rVV10", "before_relaxation": {"source": "a measured one from the Crystallography Open Database", "space_group": "P2_1/c", "cell": {"a": 6.471, "b": 6.8, "c": 17.906, "beta": 108.86}, "sites": [["Rb", "4e", 0.2055, 0.2465, 0.4636], ["Bi", "4e", 0.2652, 0.1829, 0.2209], ["Si", "4e", 0.3022, 0.7258, 0.8435], ["S", "4e", 0.0943, 0.7453, 0.4128], ["S", "4e", 0.1075, 0.682, 0.722], ["S", "4e", 0.4806, 0.5131, 0.1308], ["S", "4e", 0.4971, 0.5152, 0.3579]]}}, "values": {"formation_energy_eV_per_atom": -0.945, "energy_above_hull_meV_per_atom": 0, "cohesive_energy_eV_per_atom": 3.87, "band_gap_eV": 2.27, "gap_is_direct": false, "least_direct_gap_eV": 2.37, "density_g_per_cm3": 4.08, "volume_Å3_per_atom": 26.2, "magnetic_order": "none", "formation_energy_with_spin_orbit_eV_per_atom": -0.895, "band_gap_with_spin_orbit_eV": 1.83, "least_direct_gap_with_spin_orbit_eV": 1.92, "dimensions_of_bonding": 3, "is_polar": false, "nearest_neighbours_Å": {"Si–S": 2.11, "Bi–S": 2.76, "Rb–S": 3.32}, "neighbours": {"Rb": "8 S at 3.32 to 3.53 Å", "Bi": "7 S at 2.76 to 3.14 Å", "Si": "4 S (2 at 2.11, 1 at 2.13 and 1 at 2.15 Å) [SiS₄ tetrahedron, angles 105 to 116°]", "S1": "1 Si at 2.11 Å, 1 Bi at 2.79 Å (Si–S–Bi 89°) and 3 Rb (1 at 3.38, 1 at 3.50 and 1 at 3.53 Å)", "S2": "1 Si at 2.15 Å, 2 Bi at 2.83 and 2.91 Å and 1 Rb at 3.32 Å", "S3": "1 Si at 2.11 Å, 2 Bi at 2.89 and 3.14 Å and 2 Rb at 3.43 and 3.47 Å", "S4": "1 Si at 2.13 Å, 2 Bi at 2.76 and 3.12 Å and 2 Rb at 3.47 and 3.52 Å"}, "shortest_distances_of_other_pairs_Å": {"Bi–Si": 3.41, "Rb–Si": 3.85}, "lowest_mixture_of_other_formulas": [{"formula": "Rb2Si2S5", "space_group": "C2/c", "share_of_atoms": 0.643, "formation_energy_eV_per_atom": -1.181, "structure_is_by_analogy": true}, {"formula": "Bi2S3", "space_group": "Pnma", "share_of_atoms": 0.357, "formation_energy_eV_per_atom": -0.454, "structure_is_from": "the Materials Project"}], "energy_above_that_mixture_meV_per_atom": -24}, "measured": ["Measured at 153 K: a = 6.471 Å, b = 6.800 Å, c = 17.906 Å and β = 108.86° (Yao et al., Inorganic Chemistry, 2002; COD 4319063). The relaxed volume is 1.6% smaller. In the measured cell, the relaxed fractional coordinates put every atom within 0.16 Å of its measured place.", "Measured on RbBiSiS4 (monoclinic): density 4.015 g/cm³ (153 K, X-ray density).", "Measured: volume 26.63 Å³/atom (153 K, diffraction)."], "notes_on_the_results": {"notes": ["Through its 7 S, Bi shares edges with 2 Bi and 3 Si, and corners with 2 Bi and 1 Si. Through its 4 S, Si shares edges with 3 Bi, and a corner with 1 Bi. That count leaves out Rb.", "The formation energy is relative to bcc Rb, rhombohedral Bi, diamond Si and orthorhombic S₈.", "The relaxed crystal is itself among the listed phases, one from the Materials Project, and the Materials Project or the COD lists a sample in its space group.", "No moments survive from a start with parallel spins.", "The band gap is indirect, from a point near k = (0.27, 0.19, −0.59) to the zone-boundary point k = (0.5, 0, 0). At their nearest, the two edges' k-points lie 0.30 Å⁻¹ apart. The least direct gap lies at the zone-boundary point k = (0.5, 0, 0). Here k is in the reciprocal axes of the conventional cell."]}, "run_times": {"relaxation_and_ground_state": ["r²SCAN+rVV10 single point, 2 runs (28 atoms): 13 s (12 k-points, spin-polarised) and 14 s (60 k-points) on 16 vCPUs (AMD EPYC).", "r²SCAN+rVV10 single point (28 atoms, 12 k-points): 19 s on 4 vCPUs (AMD EPYC).", "r²SCAN+rVV10 relaxation (28 atoms, 12 k-points, 8 steps): 16 s on 16 vCPUs (AMD EPYC).", "r²SCAN+rVV10 single point with band energies, 3 runs (28 atoms, 18 k-points): from 11 s (bands at 15 k-points) to 23 s (bands at 58 k-points) on 16 vCPUs (AMD EPYC), summing to 47 s.", "r²SCAN+rVV10+SOC single point with band energies, 2 runs (28 atoms, 12 k-points): 27 s (with a search for the band edges over many further k-points) and 35 s (bands at 15 k-points) on 16 vCPUs (AMD EPYC).", "Together these used 42 vCPU-minutes."]}}